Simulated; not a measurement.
{"formula": "C8H8F6N2O4S2", "space_group": "Cc", "property": "Bader charges", "method": {"name": "r²SCAN+rVV10, with Bader's analysis of the density", "program": "our DFT code", "known_error": "In our tests on over 100 crystals, our DFT code's and VASP's mean charges of an element differed by 0.01 e in the median, and by about 0.3 e at most, in perchlorates, where our DFT code's match a calculation with all the electrons."}, "notes": ["Sites are numbered by element in the order of the structure's list, and are given only where an element's atoms differ by 0.05 e or more.", "A Bader charge is not an oxidation state: in a salt it's usually smaller, and in an alloy it also counts how the atoms share the space.", "Our own script averages the atoms' charges, and gives any maximum of the density on a bond between two like atoms of a non-metal or metalloid to those atoms.", "The remaining notes are on the crystal's structure and ground state.", "In a crystal of molecules, the gap in r²SCAN+rVV10 was typically 35 to 45% narrower than by G₀W₀ in our tests."], "values": {"mean_charges_e": {"C": 0.72, "H": 0.12, "O": -1.37, "N": -1.32, "S": 2.71, "F": -0.67}, "charges_of_unlike_sites_e": {"C1": 1.08, "C2": 0.44, "C3": 0.37, "C4": 0.42, "C5": -0.54, "C6": 1.83, "C7": 1.83, "C8": 0.32, "H1": 0.11, "H2": 0.1, "H3": 0.15, "H4": 0.16, "H5": 0.1, "H6": 0.09, "H7": 0.22, "H8": 0.08}, "mean_basin_volumes_Å3": {"C": 8.0, "H": 6.0, "O": 17.6, "N": 11.1, "S": 6.6, "F": 15.2}}, "structure": {"cell": {"a": 14.478, "b": 10.241, "c": 9.815, "beta": 117.72}, "sites": [["C", "4a", 0, 0.0064, 0], ["C", "4a", 0.0626, 0.1532, 0.1848], ["C", "4a", 0.0887, 0.1957, 0.6416], ["C", "4a", 0.1058, 0.036, 0.2468], ["C", "4a", 0.2007, 0.2285, 0.7437], ["C", "4a", 0.2048, 0.4533, 0.917], ["C", "4a", 0.3591, 0.0678, 0.7289], ["C", "4a", 0.4349, 0.2688, 0.4195], ["H", "4a", 0.0395, 0.2421, 0.6841], ["H", "4a", 0.0629, 0.2297, 0.5243], ["H", "4a", 0.0744, 0.2486, 0.2358], ["H", "4a", 0.1623, 0.0099, 0.3617], ["H", "4a", 0.3681, 0.2415, 0.436], ["H", "4a", 0.4079, 0.3078, 0.3041], ["H", "4a", 0.4552, 0.4596, 0.8902], ["H", "4a", 0.4844, 0.1843, 0.4348], ["O", "4a", 0.1652, 0.2208, 0.9748], ["O", "4a", 0.2277, 0.2121, 0.5068], ["O", "4a", 0.3475, 0.2718, 0.0229], ["O", "4a", 0.3694, 0.3191, 0.7382], ["N", "4a", 0.0659, 0.0539, 0.6294], ["N", "4a", 0.4966, 0.3678, 0.5314], ["S", "4a", 0.2363, 0.2764, 0.9253], ["S", "4a", 0.2859, 0.2251, 0.6721], ["F", "4a", 0.1076, 0.4759, 0.8057], ["F", "4a", 0.2103, 0.4897, 0.0511], ["F", "4a", 0.2703, 0.4743, 0.3886], ["F", "4a", 0.2947, 0.0329, 0.2021], ["F", "4a", 0.4294, 0.0674, 0.8774], ["F", "4a", 0.409, 0.0523, 0.6443]], "relaxed_in": "r²SCAN+rVV10", "starting_structure": "a measured one from the Crystallography Open Database"}, "ground_state": {"method": "r²SCAN+rVV10", "program": "our DFT code", "energy_above_hull_meV_per_atom": 326, "magnetic_order": "none"}, "notes_on_the_results": {"notes": ["The basins leave out 4% of the cell, where the density is under 0.001 electrons per bohr³.", "The remaining notes are on the crystal's structure and ground state.", "Its volume ends 5% smaller than in the measured structure from which it began. The calculation leaves out thermal and zero-point expansion."]}, "run_times": {"this_property": ["Our DFT code, r²SCAN+rVV10 single point with Bader charges (60 atoms, 60 k-points): 53 s on 16 vCPUs (Intel Xeon)."]}}